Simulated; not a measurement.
{"property": "binding energies and charge levels of a defect pair", "host": "crystalline InGaZnO₄, with Ga and Zn ordered in rows", "formula": "InGaZnO4", "space_group": "P2/m", "defect": "Sn on a site of In next to an interstitial H", "symbol": "Sn_In–H_i", "method": "The defects' values and the gaps are calculated by DFT, and not measured. The main ones are the hybrid HSE06's, with PBE0's and r²SCAN's beside them where those were obtained. The program is the DFT code, a plane-wave PAW code, at 420 eV, with one mean-value k-point in each supercell. In every functional the cell is held at r²SCAN's lattice, and the host's sites and the distances between them are r²SCAN's. At each charge r²SCAN relaxed many starts in the small cell (sites, bonds made or broken, spins and random moves), and the best of those in the main cell. HSE06 then relaxed the best few at the charges that might be stable, with further starts where a carrier might settle on one atom. PBE0, whose gap is wider, relaxed HSE06's lowest states again. Charged cells have Kumagai and Oba's correction (Phys. Rev. B 89, 195205), by our own code, with the static permittivity. Band edges are the perfect crystal's in the same functional, a hybrid's from a coarse mesh plus r²SCAN's change to a fine one, and they aren't shifted to the measured gap. As a check of the size, r²SCAN's lowest structures were relaxed again in the large cell. There is no spin–orbit coupling, dispersion term or vibrational energy. Each run's spin is collinear and fixed. Open shells with no net spin were tried only on dangling bonds in a covalent crystal, or where some moments had turned over by themselves. Holes on separate anions were mostly tried only with parallel spins, so their net spin is undecided.", "known_error": "Against 60 measured levels of pairs, most of them in Si and none a deep one in an oxide, this method's HSE06 missed by 0.09 eV on average and by at most 0.42, so close levels or spins may be in the wrong order, and 14 of the 60 came out metastable or at or beyond a band's edge. Against 18 measured binding energies HSE06 missed by 0.21 eV on average and by at most 0.74, nearly always binding too strongly. Other functionals' values weren't checked against measurements. Levels in wide-gap oxides and nitrides are probably less sure, since they move with the share of exact exchange. The large cell moved about 95% of r²SCAN's levels and bindings by 0.09 eV or less, though it tends to move a layered host's further. Searching 61 defects again, with three times the random moves, found a lower state in HSE06 for 5 of them, by 0.2 to 0.5 eV, and at 7 of 183 stable charges.", "definitions": "The two parts are nearest neighbours of their kinds of site, and an interstitial lies beside its partner or on an atom beside it. A binding energy is the separate parts' energy less the pair's, so it's positive where they attract. At a fixed charge the parts share it in the cheapest way that their counted states allow, which may leave a hole (h⁺) or an electron (e⁻) to the crystal. At a given Fermi level each has its own stable charge, and electrons come and go at that level. A neutral defect is the lowest of its neutral state and its charged ones with their carriers given to the crystal, at the band's edge or self-trapped. Each charge has the lowest sites, shape and spin that were found for it, so a level may join states on unlike sites. Levels are thermodynamic. Stable charges, structures and unlabelled values are HSE06's. A level at or just beyond an edge is of a localised state, and may lie inside the real gap, above all where HSE06's is too narrow. Another functional's values are for the same charges, from its own valence band, and may lie outside its own gap. They're left out where no such state was obtained in it, or its lowest isn't counted. A state isn't counted if a carrier has over 30% of its weight spread on the far half of the atoms, so shallow, hydrogen-like levels are missing, and such a donor or acceptor shows as charged across the gap. Nor is one in which the host breaks down at an extreme charge, by joining its anions with more holes than the parts bring or by further atoms leaving their sites, though most that have a milder charge's shape do count, as do most pairs with v_O at +2. Such states weren't searched in full. A state's energy is its cell's less the perfect cell's, with its electrons exchanged at the valence band's top and no reservoir for its atoms. Its nearest atoms are in Å from its middle. An atom's moment is the spin in its share of the cell, which can be a neighbour's dangling bond's. A small v is a vacancy.", "notes_with_values_in_HSE06_unless_they_name_another_method": [], "band_gap_eV": {"HSE06": 2.98, "PBE0": 3.68, "r2SCAN": 1.78}, "binding_energies": {"at_fixed_charge": [{"reaction": "Sn_In(+1) + H_i(+1) → Sn_In–H_i(+2)", "binding_eV": {"HSE06": -0.41, "PBE0": -0.41, "r2SCAN": -0.42, "r2SCAN_in_the_large_cell": -0.42}}], "by_fermi_level_in_HSE06": [{"fermi_level": "the valence band's top", "reaction": "Sn_In(+1) + H_i(+1) → Sn_In–H_i(+2)", "binding_eV": {"HSE06": -0.41}}, {"fermi_level": "mid-gap", "reaction": "Sn_In(+1) + H_i(+1) → Sn_In–H_i(+2)", "binding_eV": {"HSE06": -0.41}}, {"fermi_level": "the conduction band's bottom", "reaction": "Sn_In(+1) + H_i(+1) → Sn_In–H_i(+2)", "binding_eV": {"HSE06": -0.41}}], "between_neutral_defects_in_HSE06": {"binding_eV": {"HSE06": -0.41}, "with_their_carriers_in_the_crystal": ["Sn_In–H_i(+2)", "Sn_In(+1)", "H_i(+1)"]}}, "stable_charges_in_HSE06": [2], "charge_transition_levels": [], "levels_at_or_just_beyond_an_edge_in_HSE06": [{"transition": "(+2/0)", "above_valence_band_eV": {"HSE06": 3.24, "r2SCAN": 2.3}, "below_conduction_band_in_HSE06_eV": -0.26}], "parts_alone": {"Sn_In": {"stable_charges_in_HSE06": [1], "charge_transition_levels": []}, "H_i": {"stable_charges_in_HSE06": [1], "charge_transition_levels": []}}, "states": [{"method": "HSE06", "charge": 2, "stable_for_fermi_levels_eV": [0.0, 2.98], "net_spin_μB": 0, "structure": "One Sn lies on a 6-fold site of In, with 6 O at 2.04 to 2.19 Å and 1 H at 2.32 Å. One H lies between the sites, with 1 O at 0.97 Å. Those two atoms are 2.32 Å apart.", "energy_eV": {"HSE06": -446.84}, "of_which_Kumagai_Oba_correction_eV": 0.577, "nearest_atoms": ["Sn 0.00 -0.13 1.15", "H 0.00 0.13 -1.15", "O -0.06 -0.12 -2.08", "O 0.02 1.64 -0.01", "O -0.03 -1.97 2.03", "O -1.60 0.78 2.02", "O 1.58 0.80 2.13", "Zn 0.00 1.99 -2.10", "O 1.56 -0.99 0.04", "O -1.58 -1.03 -0.07", "Ga -1.71 -1.11 -2.07", "Zn 1.74 -1.12 -2.01"], "next_state_found": {"method": "HSE06", "higher_by_eV": {"HSE06": 0.09}, "net_spin_μB": 0, "structure": "One Sn lies on a 6-fold site of In, with 6 O at 2.06 to 2.13 Å. One H lies between the sites, with 1 O at 0.97 Å. Those two atoms are 2.96 Å apart."}}, {"method": "HSE06", "charge": 1, "stable_for_fermi_levels_eV": null, "net_spin_μB": 1, "structure": "One Sn lies on a 6-fold site of In, with 5 O at 2.04 to 2.23 Å. One H lies between the sites, with 1 O at 0.97 Å. Those two atoms are 3.80 Å apart. Its largest moments, in μB, are 0.34 on Sn, 0.10 on O and 0.10 on O.", "energy_eV": {"HSE06": -443.191}, "of_which_Kumagai_Oba_correction_eV": 0.157}, {"method": "HSE06", "charge": 0, "stable_for_fermi_levels_eV": null, "net_spin_μB": 0, "structure": "One Sn lies on a 6-fold site of In, with 5 O at 2.13 to 2.49 Å. One H lies between the sites, with 1 O at 0.97 Å. Those two atoms are 3.84 Å apart.", "energy_eV": {"HSE06": -440.356}, "of_which_Kumagai_Oba_correction_eV": 0}], "search": {"charges_tried": [0, 1, 2], "r2SCAN_relaxations_in_the_small_cell": 212, "r2SCAN_relaxations_in_the_main_cell": 24, "HSE06_relaxations": 11}, "host_crystal": {"lattice": "relaxed in r²SCAN", "primitive_cell_Å": ["6.6339 0.0247 0.0277", "-1.6478 2.8541 0.0000", "1.6985 0.9806 8.6079"], "atoms_Å": ["Ga 1.6543 2.8578 0.0470", "In 1.6927 2.8800 5.5759", "Ga 0.0327 1.9216 2.4968", "O 1.6350 2.8467 2.2002", "O 0.0520 1.9327 0.3436", "O 6.6606 1.9428 4.4664", "O 5.0066 0.9878 6.7130", "Zn 1.6929 0.9774 8.5639", "In 5.0097 2.8923 5.5897", "Zn 3.3403 1.9285 2.5878", "O 5.0529 2.9173 2.3209", "O 3.2680 1.8868 0.2505", "O 3.3670 1.9440 4.5695", "O 1.6662 0.9620 6.5822"], "static_permittivity_in_r2SCAN_xx_yy_zz": [9.2, 9.1, 17.2], "supercells": {"small": {"atoms": 84, "nearest_image_Å": 9.9}, "main": {"atoms": 168, "nearest_image_Å": 13.2, "matrix": [[-2, -3, 1], [0, 3, -1], [-1, -3, -1]], "k_point": [0.147, 0.187, -0.292]}, "large": {"atoms": 336, "nearest_image_Å": 17.3}}}, "run_times": ["search of many r²SCAN relaxations, four at a time, in the small cell, 7 runs (84 to 85 atoms): 496 to 1,902 s each on 16 vCPUs (AMD EPYC).", "r²SCAN relaxation, in the main cell, 25 runs: 65 to 505 s each on 8 vCPUs (AMD EPYC, Intel Xeon).", "HSE06 band edges, in the primitive cell (14 atoms): 20 s on 32 vCPUs (AMD EPYC).", "r²SCAN band edges, in the primitive cell, 2 runs (14 atoms): 8 to 75 s each on 32 vCPUs (AMD EPYC).", "HSE06 relaxation, in the main cell, 12 runs: 7 to 15 s each on one H100.", "r²SCAN relaxation, in the large cell: 64 s on 32 vCPUs (AMD EPYC).", "r²SCAN relaxation, in the large cell: 7 s on one H100.", "PBE0 relaxation, in the main cell, 2 runs: 7 s each on one H100.", "PBE0 band edges, in the primitive cell (14 atoms): 19 s on 32 vCPUs (AMD EPYC)."]}